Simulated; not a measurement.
{"formula": "ScZr2Se", "space_group": "Cmcm", "property": "orbital make-up of the electronic states", "method": {"name": "r²SCAN, with Löwdin's projections of the states", "program": "our DFT code", "known_error": "In our tests on 61 crystals, our DFT code and VASP agreed within 0.05 eV on a centre and 1 point on a share nine times in ten, but another choice of orbitals often changes a share by 10 to 60% of itself, and typically moves a centre by 0.1 eV, or by 0.3 for an early metal's d and 0.7 for a metal's p."}, "notes": ["Our DFT code projects the states on free atoms' orbitals, made orthogonal by Löwdin's method, and our own script averages over energy, so counts and shares are approximate.", "A shell's centre is the mean energy of the middle 80% of its filled states, over all its element's atoms, and its marks are the means around their 10% and 90% points. Its count includes its share of the bonds, so a formally empty shell has one too.", "Energies are from the Fermi level, and states are counted down to −17 eV. A shell may have gaps between its marks, so its centre is a mean and needn't be a level. Weight in a distant band can pull a mark far out, and the centre too.", "Densities of states are of both spins, and are converged to about 5%, except beside narrow peaks and in dips. Those at the Fermi level are averaged over about 0.1 eV, so beside a steep edge they take in its tail.", "The rest of the states lies in shells that aren't named, such as most elements' outer s, or in no orbital, as between the atoms. Most metals' empty p shells aren't projected on, so their neighbours' counts and shares take in part of that weight.", "The d shell of Sc is wide enough to take in part of the neighbours' states, so its weight in the filled states and at the Fermi level can be too high.", "These states are calculated without spin–orbit coupling, which would split Se 4p."], "caution": "The crystal's structure or ground state is in some doubt; see the notes after the results.", "values": {"filled_shells": {"Sc 3d": {"electrons_per_atom": 1.8, "centre_eV": -1.39, "lower_mark_eV": -4.9, "upper_mark_eV": -0.2}, "Zr 4d": {"electrons_per_atom": 3.2, "centre_eV": -1.72, "lower_mark_eV": -5.4, "upper_mark_eV": -0.4}, "Se 4p": {"electrons_per_atom": 4.5, "centre_eV": -5.46, "lower_mark_eV": -6.4, "upper_mark_eV": -3.3}}, "states_at_the_fermi_level_per_eV_per_atom": 0.56, "mean_states_per_eV_per_atom_in_ranges_from_the_fermi_level": {"−1.5 to 0 eV": 0.93, "−0.3 to 0 eV": 0.8, "0 to 0.3 eV": 0.58, "0 to 1.5 eV": 0.86}, "shares_at_the_fermi_level_percent": {"Zr 4d": 58, "Sc 3d": 26, "Se 4p": 3, "the rest": 13}, "states_at_the_fermi_level_per_eV_per_atom_of_its_element": {"Sc 3d": 0.6, "Zr 4d": 0.65, "Se 4p": 0.056}}, "structure": {"cell": {"a": 3.514, "b": 10.597, "c": 9.043}, "sites": [["Sc", "4c", 0, 0.0638, 0.25], ["Zr", "8f", 0, 0.3662, 0.0388], ["Se", "4c", 0, 0.7727, 0.25]], "relaxed_in": "r²SCAN", "starting_structure": "a calculated one from the Alexandria database"}, "ground_state": {"method": "r²SCAN", "program": "our DFT code", "energy_above_hull_meV_per_atom": 103, "magnetic_order": "antiferromagnetic", "kind_of_order_is_decided_in_this_method": false}, "notes_on_the_results": {"notes": ["Within 1.5 eV of the Fermi level the density of states, per eV and atom and averaged over about 0.1 eV, is highest (1.34) at −1.40 eV. It stays above half of that from −2.23 to −0.73 eV, which reaches beyond those 1.5 eV. Within 1.5 eV of the Fermi level it is lowest (0.55) at −0.50 eV.", "The remaining notes are on the crystal's structure and ground state.", "The magnetic order is undecided, since the lowest states are too close to rank with confidence. Only some starts reach its moments, and DFT often gives such a metal moments that the real one lacks, so this one's may not be real."]}, "run_times": {"this_property": ["Our DFT code, r²SCAN single point with density of states (16 atoms, 168 k-points, 1,040-point k-mesh for the density of states, spin-polarised): 4.0 min on 16 vCPUs (Intel Xeon)."]}}